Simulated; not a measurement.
{"formula": "Ba8Sb3AsBr4", "space_group": "R-3m", "property": "orbital make-up of the electronic states", "method": {"name": "r²SCAN+rVV10, with Löwdin's projections of the states", "program": "our DFT code", "known_error": "In our tests on 61 crystals, our DFT code and VASP agreed within 0.05 eV on a centre and 1 point on a share nine times in ten, but another choice of orbitals often changes a share by 10 to 60% of itself, and typically moves a centre by 0.1 eV, or by 0.3 for an early metal's d and 0.7 for a metal's p."}, "notes": ["Our DFT code projects the states on free atoms' orbitals, made orthogonal by Löwdin's method, and our own script averages over energy, so counts and shares are approximate.", "A shell's centre is the mean energy of the middle 80% of its filled states, over all its element's atoms, and its marks are the means around their 10% and 90% points. Its count includes its share of the bonds, so a formally empty shell has one too.", "Energies are from the valence-band top, and states are counted down to −17 eV. A shell may have gaps between its marks, so its centre is a mean and needn't be a level. Weight in a distant band can pull a mark far out, and the centre too.", "The shares of the highest filled and the lowest empty state are means over any states that are degenerate with them. Those within 0.3 eV can differ, since a flatter band nearby can outweigh that state.", "The rest of the states lies in shells that aren't named, such as most elements' outer s, or in no orbital, as between the atoms. Most metals' empty p shells aren't projected on, so their neighbours' counts and shares take in part of that weight.", "The empty d shell of Ba is projected on for the shares, and not for the counts.", "The d shell of Ba is wide enough to take in part of the neighbours' states, so its weight in the filled states can be too high.", "These states are calculated without spin–orbit coupling, which would split Ba 5p, Br 4p and Sb 5p.", "The remaining notes are on the crystal's structure and ground state.", "Without spin–orbit coupling, a narrow gap in r²SCAN+rVV10 of a compound of Sb, Te, Hg or Tl can be too wide as well as too narrow.", "With spin–orbit coupling a gap in r²SCAN+rVV10 is usually too narrow, so it needn't be nearer the real one than the gap without."], "structure": {"cell": {"a": 9.883, "c": 23.121}, "sites": [["Ba", "6c", 0, 0, 0.2451], ["Ba", "18h", 0.1621, 0.8379, 0.5767], ["Sb", "9d", 0.5, 0, 0.5], ["As", "3b", 0, 0, 0.5], ["Br", "3a", 0, 0, 0], ["Br", "9e", 0.5, 0, 0]], "relaxed_in": "r²SCAN+rVV10", "starting_structure": "a calculated one from the Alexandria database"}, "values": {"filled_shells": {"Ba 5p": {"electrons_per_atom": 6.0, "centre_eV": -13.27, "lower_mark_eV": -13.5, "upper_mark_eV": -13.2}, "Sb 5s": {"electrons_per_atom": 1.8, "centre_eV": -7.31, "lower_mark_eV": -7.9, "upper_mark_eV": -7.2}, "Sb 5p": {"electrons_per_atom": 5.0, "centre_eV": -0.49, "lower_mark_eV": -1.1, "upper_mark_eV": -0.1}, "As 4s": {"electrons_per_atom": 1.8, "centre_eV": -8.55, "lower_mark_eV": -9.4, "upper_mark_eV": -8.5}, "As 4p": {"electrons_per_atom": 5.0, "centre_eV": -0.57, "lower_mark_eV": -1.0, "upper_mark_eV": -0.3}, "Br 4p": {"electrons_per_atom": 5.8, "centre_eV": -4.38, "lower_mark_eV": -4.6, "upper_mark_eV": -4.0}}, "shares_within_0.3_eV_of_the_valence_band_top_percent": {"Sb 5p": 54, "Ba 5d": 29, "As 4p": 13, "Br 4p": 1, "the rest": 3}, "shares_within_0.3_eV_of_the_conduction_band_bottom_percent": {"Ba 5d": 94, "Sb 5p": 1, "Br 4p": 1, "the rest": 4}, "shares_of_the_highest_filled_state_percent": {"Sb 5p": 69, "Ba 5d": 26, "Br 4p": 3, "the rest": 2}, "shares_of_the_lowest_empty_state_percent": {"Ba 5d": 96, "the rest": 4}}, "ground_state": {"method": "r²SCAN+rVV10", "program": "our DFT code", "energy_above_hull_meV_per_atom": 28, "magnetic_order": "none"}, "notes_on_the_results": {"notes": ["The highest energy at which Ba 5p holds most of the states is −13.13 eV, and the next band begins 4.55 eV above that."]}, "run_times": {"this_property": ["Our DFT code, r²SCAN+rVV10 single point with density of states, 2 runs (16 atoms, 3×3×3 k-mesh, 7×7×7 k-mesh for the density of states): 42 to 79 s each on 16 vCPUs (Intel Xeon).", "Of these, the runs added for the analysis of the shells (methods run: r²SCAN+rVV10) used 11 vCPU-minutes.", "Of these, the runs added for the analysis of the band edges (methods run: r²SCAN+rVV10) used 21 vCPU-minutes.", "A calculation may also rest on runs that weren't added for it."]}}